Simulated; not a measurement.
{"formula": "La5In2Sn", "space_group": "I4/mcm", "property": "magnetic moments under pressure", "method": {"name": "r²SCAN, from cells of slightly less and more volume with the shape and atoms relaxed, at 0 K", "program": "dft", "known_error": "In our tests of r²SCAN on three strongly magnetic metals, the net moment's fall with pressure was within 12% of the measured one in two of them, but three times too small in YFe₂, and in 29 crystals whose d ln m/d ln V was 1 or more, another meta-GGA found no magnetic order in half, and typically differed by a factor of two in the rest."}, "notes": ["The values leave out spin–orbit coupling.", "The remaining notes are on the crystal's structure and ground state.", "r²SCAN can give a metal moments that are too large, or that the real one lacks, and can choose the wrong order."], "caution": "The crystal's structure or ground state is in some doubt; see the notes after the results.", "values": {"log_moment_slope_with_log_volume": 5.27, "hydrostatic_bulk_modulus_GPa": 39.6}, "structure": {"cell": {"a": 8.849, "c": 13.557}, "sites": [["La", "4c", 0, 0, 0], ["La", "16l", 0.1695, 0.6695, 0.1537], ["In", "8h", 0.3736, 0.8736, 0], ["Sn", "4a", 0, 0, 0.25]], "relaxed_in": "r²SCAN", "starting_structure": "a calculated one from the Alexandria database"}, "ground_state": {"method": "r²SCAN", "program": "dft", "energy_above_hull_meV_per_atom": 7, "magnetic_order": "ferromagnetic", "kind_of_order_is_decided_in_this_method": false}, "notes_on_the_results": {"notes": ["With 2% less and more volume (steps of 0.02 in ln V), and the shape and atoms relaxed, in the same magnetic order, the pressure changes by +0.84 and −0.74 GPa, which is a bulk modulus of 39.6 GPa. Each 1% of volume changes a by 0.16% and c by 0.67%.", "The integral of the spin density's size, which is 0.19 μB per atom, changes by −11.09% when squeezed and by +10.01% when stretched, so d ln m/d ln V is 5.27. The net moment changes by +0.022 and +0.033 μB per formula unit.", "The remaining notes are on the crystal's structure and ground state.", "The magnetic order is undecided, since the runs disagree on how the lowest states rank."]}, "run_times": {"this_property": ["r²SCAN relaxation in a fixed cell, 7 runs (16 atoms, 200 k-points, spin-polarised): from 46 s (1 step) to 4.8 min (4 steps) on 16 vCPUs, summing to 14 min."]}}